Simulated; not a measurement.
{"formula": "MgZrNi2Sb2", "space_group": "I-42d", "property": "electric field gradients and quadrupole couplings", "method": {"name": "r²SCAN", "program": "our DFT code", "known_error": "In our tests on 74 crystals, 83 quadrupole couplings of various elements lay typically 10% from the measured ones, and within 25% four times in five, though small ones can be far off."}, "notes": ["The gradients are for atoms at rest. Vzz is the tensor's principal value of largest size. A coupling is the size of eQVzz/h, for the isotope's tabulated quadrupole moment Q (Stone, IAEA, INDC(NDS)-0833, 2021).", "Spin–orbit coupling is left out, which can move the gradients at and beside Sb. In our tests it moved some heavy elements' by next to nothing, and Bi's in Bi₂Se₃ by over half.", "The gradient at Ni is less sure than the known error says. In our repeats of gradients over 0.3 × 10²¹ V/m² that passed our other checks, our DFT code's and VASP's sizes differed by over a quarter at 17 of 48 sites of Ni and 12 of 44 of Ir, against 4% of all others."], "caution": "The crystal's structure or ground state is in some doubt; see the notes after the results.", "values": {"sites": {"Mg": {"Vzz_1e21_V_per_m2": -0.018, "asymmetry": 0.0, "isotope": "25Mg", "quadrupole_coupling_size_MHz": 0.088, "highest_NQR_line_MHz": 0.026}, "Zr": {"Vzz_1e21_V_per_m2": 0.187, "asymmetry": 0.0, "isotope": "91Zr", "quadrupole_coupling_size_MHz": 0.797, "highest_NQR_line_MHz": 0.239}, "Ni": {"Vzz_1e21_V_per_m2": 2.12, "asymmetry": 0.27, "isotope": "61Ni", "quadrupole_coupling_size_MHz": 8.3, "highest_NQR_line_MHz": 4.2}, "Sb": {"Vzz_1e21_V_per_m2": -7.92, "asymmetry": 0.78, "Vzz_axis": "at right angles to c", "isotope": "121Sb", "quadrupole_coupling_size_MHz": 104, "highest_NQR_line_MHz": 28.6}}}, "structure": {"cell": {"a": 6.079, "c": 12.156}, "sites": [["Mg", "4a", 0, 0, 0], ["Zr", "4b", 0, 0, 0.5], ["Ni", "8d", 0.261, 0.25, 0.125], ["Sb", "8c", 0, 0, 0.2457]], "relaxed_in": "r²SCAN", "starting_structure": "a calculated one from the Open Quantum Materials Database"}, "ground_state": {"method": "r²SCAN", "program": "our DFT code", "energy_above_hull_meV_per_atom": 0, "magnetic_order": "none"}, "notes_on_the_results": {"notes": ["By Löwdin's projections, Sb's p orbital along the axis of Vzz holds 1.35 electrons, and the two across it 1.36 each on average. These counts move charge from anions to cations, so they compare only between sites with like neighbours, and to about 0.03 electron. In our tests an imbalance of under 0.2 electron followed the gradient poorly.", "The remaining notes are on the crystal's structure and ground state.", "Without spin–orbit coupling, a narrow gap in r²SCAN of a compound of Sb, Te, Hg or Tl can be too wide as well as too narrow."]}, "run_times": {"this_property": ["Our DFT code, r²SCAN single point with electric field gradients (12 atoms, 200 k-points): 25 s on 4 vCPUs (AMD EPYC).", "Our DFT code, r²SCAN single point (12 atoms, 200 k-points): 36 s on 4 vCPUs (AMD EPYC).", "Together these used 4.1 vCPU-minutes."]}}